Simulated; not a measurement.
{"formula": "AgCu5F12", "space_group": "P-1", "property": "relaxed structure and formation energy", "method": {"name": "r²SCAN", "program": "dft", "known_error": "On oxides and halides in our tests, it missed measured formation enthalpies by 0.07 eV per atom and volumes by 1% on average. Its competing phases and elements may have used any of our builds. Put on one zero, their energies agreed within 0.13 meV per atom in nine of ten, but about one magnetic run in fifty ended in another state."}, "notes": ["A learned potential took the relaxation's first steps, and DFT finished it. No distortion of lower symmetry was looked for, except any that an order of spins or orbitals brings, so the crystal may be unstable against one.", "The hull is built from a list of measured and predicted phases of these elements, in the same method. Most of those were relaxed by a learned potential and then loosely by DFT, which in a few left the potential's cell as it was.", "In our tests the cohesive energies of 22 transition metals missed by 0.4 eV per atom on average, and a compound carries its elements' errors in proportion.", "A label such as Cu1 counts that element's sites, in the structure's order.", "The formation energy is relative to fcc Ag, fcc Cu and F₂ molecules.", "Our list of phases has no other structure of this formula, so none was compared.", "r²SCAN can choose the wrong magnetic order, or give one to a crystal that really has none."], "caution": "Some of these results are doubtful; see the notes after them.", "structure": {"cell": {"a": 4.666, "b": 4.593, "c": 10.212, "alpha": 89.31, "beta": 82.09, "gamma": 89.38}, "sites": [["Ag", "1a", 0, 0, 0], ["Cu", "1h", 0.5, 0.5, 0.5], ["Cu", "2i", 0.0032, 0.9994, 0.6602], ["Cu", "2i", 0.4917, 0.4976, 0.1773], ["F", "2i", 0.2143, 0.802, 0.5132], ["F", "2i", 0.2147, 0.8025, 0.1951], ["F", "2i", 0.2185, 0.7919, 0.8289], ["F", "2i", 0.282, 0.3014, 0.3259], ["F", "2i", 0.2882, 0.299, 0.6468], ["F", "2i", 0.3112, 0.3227, 0.9783]], "relaxed_in": "r²SCAN", "before_relaxation": {"source": "a guess, made by putting other elements into another crystal's structure, and relaxing or resizing it with learned potentials", "space_group": "P-1", "cell": {"a": 4.619, "b": 4.636, "c": 10.148, "alpha": 86.64, "beta": 85.22, "gamma": 87.42}, "sites": [["Ag", "1a", 0, 0, 0], ["Cu", "1h", 0.5, 0.5, 0.5], ["Cu", "2i", 0.0051, 0.9987, 0.6583], ["Cu", "2i", 0.4883, 0.4935, 0.184], ["F", "2i", 0.2033, 0.7934, 0.5061], ["F", "2i", 0.2043, 0.786, 0.2009], ["F", "2i", 0.2121, 0.7837, 0.81], ["F", "2i", 0.2894, 0.2885, 0.324], ["F", "2i", 0.2944, 0.2864, 0.6353], ["F", "2i", 0.3287, 0.3141, 0.9593]]}}, "values": {"formation_energy_eV_per_atom": -1.743, "energy_above_hull_meV_per_atom": 8, "cohesive_energy_eV_per_atom": 3.57, "band_gap_eV": 0.48, "density_g_per_cm3": 5.01, "volume_Å3_per_atom": 12.04, "magnetic_order": "antiferromagnetic", "kind_of_order_is_decided_in_this_method": true, "net_moment_μB_per_formula_unit": 0.0, "dimensions_of_bonding": 3, "is_polar": false, "nearest_neighbours_Å": {"Cu–F": 1.88, "Ag–F": 2.07}, "neighbours": {"Ag": "6 F (2 at 2.07, 2 at 2.13 and 2 at 2.51 Å) [AgF₆ octahedron, uneven bonds, angles 73 to 107°]", "Cu1, Cu2 and Cu3": "6 F (4 at 1.88 to 1.92 and 2 at 2.30 to 2.45 Å) [CuF₆ octahedron, uneven bonds, angles 69 to 108°]", "F1, F4 and F5": "3 Cu (2 at 1.91 to 1.92 and 1 at 2.33 to 2.39 Å, the nearest two 132 to 133° apart)", "F2": "2 Cu at 1.89 and 1.91 Å (135° apart) and 1 Ag at 2.51 Å", "F3 and F6": "2 Cu (1 at 1.88 to 1.91 and 1 at 2.30 to 2.45 Å) and 1 Ag at 2.07 to 2.13 Å"}, "shortest_distances_of_other_pairs_Å": {"Cu–Cu": 3.28, "Ag–Cu": 3.47}, "lowest_mixture_of_other_formulas": [{"formula": "CuF2", "space_group": "P2_1/c", "share_of_atoms": 0.778, "formation_energy_eV_per_atom": -1.833, "structure_is_from": "the Materials Project"}, {"formula": "Ag3CuF8", "space_group": "R-3m", "share_of_atoms": 0.222, "formation_energy_eV_per_atom": -1.467, "structure_is_by_analogy": true}], "energy_above_that_mixture_meV_per_atom": 8}, "notes_on_the_results": {"notes": ["Through its 6 F, Ag shares edges with 2 Cu, and corners with 8 Cu. Through its 6 F, Cu1 shares edges with 2 Cu, and corners with 8 Cu (Cu–F–Cu 126 to 133°). Through its 6 F, Cu2 shares edges with 1 Ag and 1 Cu, and corners with 8 Cu (Cu–F–Cu 126 to 135°). Through its 6 F, Cu3 shares edges with 2 Cu, and corners with 4 Ag and 4 Cu (Cu–F–Cu 127 to 135°).", "Whether the band gap is direct is left open, since the calculated cell, of 36 atoms, is nearly 6 copies of a smaller one, whose bands it folds together.", "Without a U, the gap in r²SCAN of a compound with moments on an open d shell can be several times too narrow."]}, "run_times": {"relaxation_and_ground_state": ["The learned potential PET-MAD, first guess at the structure, which DFT may not use (18 atoms): 11 s on 4 vCPUs (Intel Xeon).", "r²SCAN single point (18 atoms, 50 k-points, spin-polarised): 24 s on 16 vCPUs (AMD EPYC).", "r²SCAN relaxation, 4 runs (spin-polarised): from 30 s (18 atoms, 96 k-points, 6 steps) to 75 s (18 atoms, 168 k-points, 11 steps) on 16 vCPUs (AMD EPYC), summing to 3.3 min.", "r²SCAN single point, 51 runs: from 8 s (18 atoms, 96 k-points, light settings) to 83 s (36 atoms, 96 k-points, spin-polarised) on 16 vCPUs, summing to 17 min.", "r²SCAN single point with band energies, 2 runs (36 atoms, 96 k-points, spin-polarised): 55 s (bands at 51 k-points) and 98 s (bands at 186 k-points) on 16 vCPUs (AMD EPYC).", "Together these used 6.3 vCPU-hours."]}}